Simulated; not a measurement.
{"title": "A matched pair for the selective deposition of Ru: Ru(EtCp)₂, with no inhibitor, on Cl-covered Cu and on SiOCH", "precursor": "Ru(EtCp)₂ [bis(ethylcyclopentadienyl)ruthenium]", "co-reactant": "H₂ [hydrogen]", "series": ["Selective deposition: Ru(EtCp)₂ [bis(ethylcyclopentadienyl)ruthenium], with no inhibitor, on two surfaces. The first is each member in turn, and the second is methylated amorphous SiO₂ (a model of SiOCH), with 2.8 Si–CH₃ and 1.4 OH per nm²"], "method": "Plane-wave PAW DFT, on periodic slabs. Learned potentials quenched any glass and proposed the poses and paths, and r²SCAN+rVV10 refined the lowest, so it gives the structures, bond lengths and charges. The other functionals' energies are single points on those structures, with hybrids only where the slab has a gap. A lower pose or path may exist, and only a few sorts of first reaction were searched.", "known_errors": "Such calculations failed our test of whether they predict a measured selectivity. A kinetic rule, which we fixed beforehand, turned their energies into a call of growth on one surface, on the other, or with no selectivity. It was right for 22 of 50 published cases (44%), where always saying “no selectivity” is right for 25. Of the 25 selective cases it got 6 and had 3 backwards, and it called 9 of the other 25 selective. Where all the functionals agreed it was right for 19 of 38. On 24 further cases it got 11, as does that same guess. This tests the slabs, the energies and that rule together, and says nothing of any one energy's accuracy. The simpler comparisons of rates that are given here weren't tested themselves, and neither they nor the methods' agreement should be read as a forecast of whether or where a film grows. Each surface is one small, ideal patch, which is taken to stay as it is. A rate is that of the most reactive site that was found, however scarce, so a face with few such sites can seem as reactive as one with many. Steps, grain boundaries, dirt, later reactions, the precursor's decomposition in the gas and the growth of nuclei are left out, so a ratio of first steps' rates isn't a film's selectivity. This method's transition states missed our check against measurements: r²SCAN+rVV10 put 18 of 19, mostly of small molecules on silicon and metals, lower against the gas than experiments do, and was off by 0.38 eV on average (76% of their mean size, or 3.7 decades in a rate at 250 °C), and rev-vdW-DF2 by 0.30 eV (59%). A second check judged r²SCAN+rVV10's mean errors by pass marks that we fixed beforehand. Its measurements are mostly of small molecules, and its desorptions mostly of weakly bound ones, near 200 K. The 55 free-energy barriers to desorption from metals were 22% off, mostly too high, which passes, but is no better than guessing one value for all (rev-vdW-DF2 was 30% off, mostly too low, and misses). Without Au and Ag r²SCAN+rVV10's error is 32%, which would miss. The 31 on bare oxides and graphite were 18% off, which passes (rev-vdW-DF2 was 29% off, and misses). The 20 prefactors of desorption were 1.5 decades off, mostly too high, which only just passes, but is no better than guessing one value for all. The 16 free-energy barriers to a first reaction on metals were 26% off, mostly too low, which misses (rev-vdW-DF2 was 26% off, mostly too low, and misses). The 14 free-energy barriers to a layer's decomposition on metals were 51% off, mostly too high, which misses, and is no better than guessing one value for all (rev-vdW-DF2 was 50% off, and misses). The worst was four times too high, in a perfect layer that left its fragments no free site, and 3 more layers gave no value. The 10 chances that a precursor reacts at a collision were 4.2 decades off, too high in 8, which misses, and is no better than guessing one value for all (rev-vdW-DF2 was 4.0 decades off, too high in 8, and misses). About half of those references are our estimates from the dose that saturates a face, whereas the calculation is for its best site. The 12 chances that H₂ or CH₄ reacts at a collision with a metal were 1.6 decades off, too high in 12, which passes (rev-vdW-DF2 was 1.0 decades off, too high in 10, and passes). The 43 full layers' densities were 27% off, which misses. On metals the outcome was right for 42 of 43 molecules that react on heating, and 18 of 27 that leave whole, which misses. Another 5 of its slowest cases hadn't ended. No rate was checked for a precursor of Mo, Ru or Hf, on a native oxide, or for any precursor on a layer. The SiOCH slab may not be in its lowest form. ", "definitions": "Energies are electronic ones, in eV, with no zero-point term. A binding energy, a top and a reaction energy count from the surface and the molecule apart, and are negative where they lie lower. A reaction's top is its highest saddle, or what stands in for one, and its products may lie higher still. Its barrier is that top above the whole molecule's bound state, as it's given. No barrier was searched between that state and the gas or a path's start, so the desorption barrier is taken as the binding's size. A reaction's values are those of the site where its path was followed, and its product may lie lower at another. A table of the fastest reaction's rates takes each method's own fastest at each temperature. A star marks what is bound to the surface, and ·H a molecule or ligand that has taken up a hydrogen.", "rates": {"about": "Rates are by transition-state theory, from each named method's energies on r²SCAN+rVV10's structures, with a value for each temperature. The spread is the range of the methods' logarithms. rev-vdW-DF2 and optB88-vdW are close kin, so their agreement shows little. Gases are ideal, with their translation, rigid rotation, symmetry number and spin. Calculated vibrations are r²SCAN+rVV10's harmonic ones, of the whole molecule and of the surface's light atoms that it engages. A small imaginary one counts as real, and any under 50 cm⁻¹ is raised to that. Estimated vibrations come from a rule of ours, which turns a gas's rigid motions into soft vibrations and is fitted to calculated ones, so their prefactors are only typical ones. On 919 calculated states, most of them outside that fit, it misses the free energy's thermal part by 12% on average (about 13-fold in a rate at 280 °C), and by far more with bulky ligands, so it's shifted to match a like calculated state where there is one. Every site is taken to cover 0.2 nm², to match the calculated one, to ignore its neighbours and to trap each molecule that strikes it while it's empty. Desorption follows from that by detailed balance. “At once” marks a constant over kT/h, about 10¹³ s⁻¹, where this theory fails and no spread is given. A reaction's rate is how fast an unreacted site is converted for good, if that were its only reaction. A product can fall back until its by-product leaves, or until a further step uses it up, which is assumed to take a second. Only the time that a site spends unreacted is counted, so a rate can exceed that step's. An H atom that splits off an arriving molecule on a metal is assumed not to return. The rate includes the wait for a molecule, so it can't exceed the collisions, and methods that all reach that limit may still differ on the barrier. Tunnelling, other conformers and a weakly bound molecule's free gliding are left out, so the spread isn't the whole error. These are single steps on an ideal face, and not rates of growth.", "celsius": [150, 250, 350], "pressures_Pa": {"precursor": 10, "co-reactant": 100}}, "surfaces": {"Cl-covered Cu": {"is": "Cu(100), with half a layer of Cl in fourfold hollows (c(2×2))", "work_function_eV": {"r²SCAN+rVV10": 5.36}}, "SiOCH": {"is": "methylated amorphous SiO₂ (a model of SiOCH), with 2.8 Si–CH₃ and 1.4 OH per nm²", "note": "This is one patch of 1.5 nm² of one glass, whose sites differ from each other and from other patches'. It has strained small rings, and hollows about 5 Å deep. Its methyls are all on top, where a real low-k film also has them inside, and often pores.", "slab's_band_edges_from_the_vacuum_eV": {"r²SCAN+rVV10": {"highest_filled": -7.73, "lowest_empty": -1.43}, "HSE06-D3(BJ)": {"highest_filled": -8.57, "lowest_empty": -1.24}}}}, "precursor_on_the_clean_surfaces": {"Cl-covered Cu": {"cell": "1.01 nm², 72 atoms before the gas, 4×4 k-points and 510 eV", "doubts": ["Some of these results are doubtful; see the notes after them."], "whole_molecule": {"held_by": "no bond or hydrogen bond, going by distances", "shortest_distances_Å": {"its H to the face's Cl": 2.76}, "bader_charge_of_the_bound_molecule_e": 0.18, "binding_energy_eV": {"r²SCAN+rVV10": -0.87, "rev-vdW-DF2": -0.81, "optB88-vdW": -1.11, "spread": "0.30 eV (34%)"}, "vibrations": "calculated", "desorption": {"log10_prefactor_per_second_at_250_C": 17.3, "log10_rate_constant_per_second": {"r²SCAN+rVV10": [8.2, 10.0, 11.1], "rev-vdW-DF2": [9.0, 10.6, 11.7], "optB88-vdW": [5.4, 7.7, 9.2], "spread": [3.6, 2.9, 2.5]}}}, "fastest_reaction_by_r²SCAN+rVV10_at_250_C": {"equation": "Ru(EtCp)₂ → C₁₄H₁₇Ru* + H*, by C–H scission, on the face's metal atoms", "doubts": ["Some of these results are doubtful; see the notes after them."], "sort": "scission of one of its C–H bonds on the face's metal atoms", "lengths_at_its_top_Å": {"C–H, parting": 2.06}, "bader_charge_of_the_gas's_atoms_at_its_end_e": 0.45, "barrier_eV": {"r²SCAN+rVV10": 2.58, "rev-vdW-DF2": 2.5, "optB88-vdW": 2.58, "spread": "0.08 eV (3%)"}, "top_eV": {"r²SCAN+rVV10": 1.7, "rev-vdW-DF2": 1.7, "optB88-vdW": 1.46, "spread": "0.24 eV (14%)"}, "reaction_energy_eV": {"r²SCAN+rVV10": 0.61, "rev-vdW-DF2": 0.69, "optB88-vdW": 0.44, "spread": "0.25 eV (41%)"}, "vibrations": "calculated", "notes_on_the_results": {"doubts": ["By r²SCAN+rVV10 at 250 °C its H could return within a second, so its rate holds only if that H is carried off.", "Its reaction energy is that of a lower form of the product, to which no way was calculated."]}}, "log10_rate_of_the_fastest_reaction_per_site_per_second": {"r²SCAN+rVV10": [-21.0, -17.3, -14.7], "rev-vdW-DF2": [-20.9, -17.2, -14.6], "optB88-vdW": [-18.2, -14.9, -12.8], "spread": [2.8, 2.4, 1.9]}, "other_reactions": [{"equation": "Ru(EtCp)₂ → Ru(EtCp)* + EtCp*", "doubts": ["Some of these results are doubtful; see the notes after them."], "r²SCAN+rVV10": {"top_eV": 1.87, "reaction_energy_eV": 1.62}, "notes_on_the_results": {"doubts": ["At 250 °C its product mostly falls back.", "One of its bonds parts where no saddle was located, so its saddle is that of another stage.", "On its path the molecule comes near its periodic image, so the values include that contact.", "Its reaction energy is that of a lower form of the product, to which no way was calculated."]}}], "notes_on_the_results": {"doubts": ["The bound molecule comes within 2.6 Å of its periodic image, so its energy includes that contact."]}}, "SiOCH": {"cell": "1.45 nm², 109 atoms before the gas, 1×1 k-points and 540 eV", "whole_molecule": {"held_by": "no bond or hydrogen bond, going by distances", "shortest_distances_Å": {"its C to the face's H": 2.1}, "bader_charge_of_the_bound_molecule_e": 0.03, "binding_energy_eV": {"r²SCAN+rVV10": -0.84, "rev-vdW-DF2": -0.77, "optB88-vdW": -1.1, "HSE06-D3(BJ)": -0.97, "ωB97M-V": -0.9, "spread": "0.33 eV (39%)"}, "vibrations": "calculated", "desorption": {"log10_prefactor_per_second_at_250_C": 17.3, "log10_rate_constant_per_second": {"r²SCAN+rVV10": [8.6, 10.3, 11.4], "rev-vdW-DF2": [9.3, 10.9, 11.9], "optB88-vdW": [5.5, 7.8, 9.3], "HSE06-D3(BJ)": [7.0, 9.0, 10.3], "ωB97M-V": [7.8, 9.6, 10.8], "spread": [3.8, 3.1, 2.6]}}}, "fastest_reaction_by_r²SCAN+rVV10_at_250_C": {"equation": "O–H* + Ru(EtCp)₂ → O–Ru(EtCp)* + EtCpH", "doubts": ["Some of these results are doubtful; see the notes after them."], "sort": "exchange of its EtCp with the face's O–H", "lengths_at_its_top_Å": {"O–H, parting": 1.24, "H–C, forming": 1.35, "Ru–O, forming": 2.17}, "barrier_eV": {"r²SCAN+rVV10": 2.02, "rev-vdW-DF2": 1.98, "optB88-vdW": 1.91, "HSE06-D3(BJ)": 2.21, "ωB97M-V": 2.35, "spread": "0.44 eV (22%)"}, "top_eV": {"r²SCAN+rVV10": 1.18, "rev-vdW-DF2": 1.2, "optB88-vdW": 0.81, "HSE06-D3(BJ)": 1.24, "ωB97M-V": 1.44, "spread": "0.63 eV (53%)"}, "reaction_energy_with_the_by_product_in_the_gas_eV": {"r²SCAN+rVV10": 1.98, "rev-vdW-DF2": 1.89, "optB88-vdW": 1.57, "HSE06-D3(BJ)": 1.96, "ωB97M-V": 2.02, "spread": "0.45 eV (23%)"}, "desorption_barrier_of_the_by_product_eV": {"r²SCAN+rVV10": 1.73, "rev-vdW-DF2": 1.62, "optB88-vdW": 1.71, "HSE06-D3(BJ)": 1.57, "ωB97M-V": 1.57, "spread": "0.16 eV (9%)"}, "vibrations": "calculated", "log10_prefactor_per_second_at_250_C": 12.2, "notes_on_the_results": {"doubts": ["A stretch of its way has no located saddle, and a higher one may lie there."]}}, "log10_rate_of_the_fastest_reaction_per_site_per_second": {"r²SCAN+rVV10": [-18.6, -14.5, -11.5], "rev-vdW-DF2": [-17.8, -13.6, -10.9], "optB88-vdW": [-13.9, -10.6, -8.3], "HSE06-D3(BJ)": [-18.7, -14.3, -11.4], "ωB97M-V": [-19.5, -15.1, -12.5], "spread": [5.6, 4.5, 4.2]}}}, "co_reactant_on_the_clean_surface": {"Cl-covered Cu": {"cell": "1.01 nm², 72 atoms before the gas, 4×4 k-points and 510 eV", "whole_molecule": {"held_by": "no bond or hydrogen bond, going by distances", "shortest_distances_Å": {"its H to the face's Cl": 3.23}, "bader_charge_of_the_bound_molecule_e": 0.0, "binding_energy_eV": {"r²SCAN+rVV10": -0.04, "rev-vdW-DF2": -0.05, "optB88-vdW": -0.07, "spread": "0.03 eV"}, "vibrations": "calculated", "desorption": {"log10_prefactor_per_second_at_250_C": 11.5, "log10_rate_constant_per_second": {"r²SCAN+rVV10": [12.1, 11.9], "rev-vdW-DF2": [11.9, 11.9], "optB88-vdW": [11.8, 11.8, 11.7]}}}, "fastest_reaction_by_r²SCAN+rVV10_at_250_C": {"equation": "Cl* + H₂ → H* + HCl", "sort": "condensation of its H–H with the face's Cl", "lengths_at_its_top_Å": {"H–H, parting": 1.17, "H–Cl, forming": 1.44, "H–Cu, forming": 1.67}, "barrier_eV": {"r²SCAN+rVV10": 1.37, "rev-vdW-DF2": 1.36, "optB88-vdW": 1.43, "spread": "0.07 eV (5%)"}, "top_eV": {"r²SCAN+rVV10": 1.32, "optB88-vdW": 1.36}, "reaction_energy_with_the_by_product_in_the_gas_eV": {"r²SCAN+rVV10": 1.08, "rev-vdW-DF2": 0.94, "optB88-vdW": 1.01, "spread": "0.14 eV (13%)"}, "desorption_barrier_of_the_by_product_eV": {"r²SCAN+rVV10": 0.18, "rev-vdW-DF2": 0.15, "optB88-vdW": 0.2, "spread": "0.05 eV (28%)"}, "vibrations": "calculated", "log10_prefactor_per_second_at_250_C": 9.0}, "log10_rate_of_the_fastest_reaction_per_site_per_second": {"r²SCAN+rVV10": [-9.1, -7.1], "rev-vdW-DF2": [-11.9, -8.9, -6.9], "optB88-vdW": [-12.5, -9.4, -7.3]}, "other_reactions": [{"equation": "H₂ → H* + H*, on the face's metal atoms", "doubts": ["Some of these results are doubtful; see the notes after them."], "r²SCAN+rVV10": {"top_eV": 1.57, "reaction_energy_eV": 0.03}, "notes_on_the_results": {"doubts": ["Its reaction energy is that of a lower form of the product, to which no way was calculated."]}}]}}, "co_reactant_on_what_the_precursor_leaves_at_250_C": {"SiOCH": {"the_fragment": "It's the product of O–H* + Ru(EtCp)₂ → O–Ru(EtCp)* + EtCpH. The fragment is taken as given. By r²SCAN+rVV10 at 250 °C and 10 Pa it forms at 10^-14.5 s⁻¹ for each site. That first reaction has doubts of its own. An atom that is called the face's may be the fragment's.", "cell": "1.45 nm², 125 atoms before the gas, 1×1 k-points and 540 eV", "whole_molecule": {"held_by": "2 bonds between its H and the face's Ru", "shortest_distances_Å": {"its H to the face's Ru": 1.72}, "its_most_stretched_bond": "H–H, by 15%", "bader_charge_of_the_bound_molecule_e": -0.03, "binding_energy_eV": {"r²SCAN+rVV10": -0.53, "rev-vdW-DF2": -0.43, "optB88-vdW": -0.41, "HSE06-D3(BJ)": -0.53, "ωB97M-V": -0.49, "spread": "0.12 eV (23%)"}, "vibrations": "calculated", "desorption": {"log10_prefactor_per_second_at_250_C": 15.3, "log10_rate_constant_per_second": {"r²SCAN+rVV10": [10.1, 11.1, 11.8], "rev-vdW-DF2": [11.3, 12.1, 12.6], "optB88-vdW": [11.5, 12.2, 12.7], "HSE06-D3(BJ)": [10.1, 11.1, 11.8], "ωB97M-V": [10.6, 11.5, 12.1], "spread": [1.4, 1.1, 0.9]}}}, "fastest_reaction_by_r²SCAN+rVV10_at_250_C": {"equation": "Ru(EtCp)* + H₂ → RuH* + EtCpH", "doubts": ["Some of these results are doubtful; see the notes after them."], "sort": "transfer of its hydrogen to the fragment's EtCp", "lengths_at_its_top_Å": {"H–H, parting": 2.02, "H–C, forming": 1.5, "Ru–H, forming": 1.54}, "reaction_energy_with_the_by_product_in_the_gas_eV": {"r²SCAN+rVV10": 3.14, "rev-vdW-DF2": 3.48, "optB88-vdW": 3.49, "HSE06-D3(BJ)": 3.05, "ωB97M-V": 3.08, "spread": "0.44 eV (14%)"}, "the_same_with_the_product_settled_to_a_lower_form_which_the_rates_do_not_use_eV": {"r²SCAN+rVV10": 3.03, "rev-vdW-DF2": 3.35, "optB88-vdW": 3.36, "HSE06-D3(BJ)": 2.93, "ωB97M-V": 2.91, "spread": "0.45 eV (15%)"}, "desorption_barrier_of_the_by_product_eV": {"r²SCAN+rVV10": 3.23, "rev-vdW-DF2": 3.51, "optB88-vdW": 3.51, "HSE06-D3(BJ)": 3.06, "ωB97M-V": 2.91, "spread": "0.60 eV (19%)"}, "vibrations": "calculated", "log10_prefactor_per_second_at_250_C": 13.3, "notes_on_the_results": {"doubts": ["By r²SCAN+rVV10 at 250 °C its product mostly falls back, so its rate rests on the assumed further step, and would be higher if that is quicker.", "Another proposed path, which might be lower, came to nothing in DFT.", "The total spin changes on its way, and that crossing wasn't calculated."]}}, "other_reactions": [{"equation": "Ru(EtCp)* + H₂ → RuH(EtCp)* + H*, with that H on an atom that held the fragment", "doubts": ["Some of these results are doubtful; see the notes after them."], "r²SCAN+rVV10": {"reaction_energy_eV": 0.22}, "notes_on_the_results": {"doubts": ["At 250 °C its product mostly falls back.", "Its reaction energy is that of a lower form of the product, to which no way was calculated."]}}]}}, "comparison": {"about": "These are calculated steps on ideal slabs, and no forecast of whether or where a film grows, even where the methods agree. A rule that we built on such steps called 22 of 50 published cases of selective deposition rightly (44%), where always saying “no selectivity” gets 25. What follows comes from the same states as the rates above. The precursor's uptake is how often an empty site gains it for at least a second. Where the bound molecule stays that long, every collision is assumed to count, less any that a calculated saddle before that state turns back. Otherwise it's the collisions times the chance of its likeliest reaction that leaves its central atom there. It has a range where a product can fall back or carry that atom off, or where the whole molecule, if it ignored its neighbours, would fill most sites but leaves within a second, as the further step that uses that state up takes a second or no time. Where r²SCAN+rVV10 has a by-product leave within that second, its calculated exit is the further step, and gives no range.", "log10_of_the_precursor's_uptake_on_Cl-covered Cu_over_that_on_SiOCH": {"r²SCAN+rVV10": ["-6.3 to -2.4", -2.8, -3.2], "rev-vdW-DF2": ["-6.0 to -3.1", -3.6, -3.7], "optB88-vdW": ["-7.9 to -1.3", "-4.4 to -2.0", "-4.5 to -2.5"], "spread": [1.9, 1.6, 1.3]}, "at_250_C": "By r²SCAN+rVV10, on Cl-covered Cu the precursor is taken up by reacting (Ru(EtCp)₂ → C₁₄H₁₇Ru* + H*, by C–H scission, on the face's metal atoms), at under 10^-10 s⁻¹. On Cl-covered Cu that reaction may have an easier way than the one that is given, so the rate may be too low. On Cl-covered Cu that holds only if the H that it loses doesn't return, which is unlikely unless it reacts further, as the step is uphill in free energy even with that H gone as H₂. On SiOCH the precursor is taken up by reacting (O–H* + Ru(EtCp)₂ → O–Ru(EtCp)* + EtCpH), at under 10^-10 s⁻¹. On SiOCH part of that reaction's way has no calculated top, so the rate may be too high. Its calculated uptake is at least tenfold faster on SiOCH by all 3 methods. It's under 10^-4 s⁻¹ on both by all 3 methods."}, "run_times": {"about": "Measured hours of all the calculations that this pair draws on, most of which other records share. A card is a GPU.", "programs": ["dft", "dft", "PET-MAD-S 1.6.0", "dft-python", "simple-dftd3 1.7"], "r²SCAN+rVV10": {"core_hours": 2756.05, "card_hours": 0.04}, "rev-vdW-DF2": {"core_hours": 140.0}, "optB88-vdW": {"core_hours": 185.74}, "HSE06-D3(BJ)": {"core_hours": 10.07, "card_hours": 0.12}, "ωB97M-V": {"core_hours": 32.08, "card_hours": 0.28}, "searches, and other runs": {"core_hours": 347.18, "card_hours": 0.11}}}